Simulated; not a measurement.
{"formula": "BaAg6Si2", "space_group": "P4/mmm", "property": "orbital make-up of the electronic states", "method": {"name": "r²SCAN, with Löwdin's projections of the states", "program": "our DFT code", "known_error": "In our tests on 61 crystals, our DFT code and VASP agreed within 0.05 eV on a centre and 1 point on a share nine times in ten, but another choice of orbitals often changes a share by 10 to 60% of itself, and typically moves a centre by 0.1 eV, or by 0.3 for an early metal's d and 0.7 for a metal's p."}, "notes": ["Our DFT code projects the states on free atoms' orbitals, made orthogonal by Löwdin's method, and our own script averages over energy, so counts and shares are approximate.", "A shell's centre is the mean energy of the middle 80% of its filled states, over all its element's atoms, and its marks are the means around their 10% and 90% points. Its count includes its share of the bonds, so a formally empty shell has one too.", "Energies are from the Fermi level, and states are counted down to −12 eV, or −17 for Ba 5p and Si 3p. A shell may have gaps between its marks, so its centre is a mean and needn't be a level. Weight in a distant band can pull a mark far out, and the centre too.", "Densities of states are of both spins, and are converged to about 5%, except beside narrow peaks and in dips. Those at the Fermi level are averaged over about 0.1 eV, so beside a steep edge they take in its tail.", "The empty d shell of Ba is projected on for the shares, and not for the counts.", "The d shell of Ba is wide enough to take in part of the neighbours' states, so its weight at the Fermi level can be too high.", "These states are calculated without spin–orbit coupling, which would split Ba 5p."], "caution": "Some of these results are doubtful; see the notes after them.", "values": {"filled_shells": {"Ba 5p": {"electrons_per_atom": 6.0, "centre_eV": -13.34, "lower_mark_eV": -13.5, "upper_mark_eV": -12.0}, "Ag 4d": {"electrons_per_atom": 9.8, "centre_eV": -4.95, "lower_mark_eV": -6.1, "upper_mark_eV": -3.7}, "Si 3p": {"electrons_per_atom": 3.5, "centre_eV": -2.8, "lower_mark_eV": -6.7, "upper_mark_eV": -0.6}}, "states_at_the_fermi_level_per_eV_per_atom": 0.27, "mean_states_per_eV_per_atom_in_ranges_from_the_fermi_level": {"−1.5 to 0 eV": 0.37, "−0.3 to 0 eV": 0.28, "0 to 0.3 eV": 0.29, "0 to 1.5 eV": 0.28}, "shares_at_the_fermi_level_percent": {"Si 3p": 33, "Ba 5d": 15, "Ag 4d": 11, "the rest": 41}, "states_at_the_fermi_level_per_eV_per_atom_of_its_element": {"Ba 5d": 0.36, "Ag 4d": 0.046, "Si 3p": 0.4}}, "structure": {"cell": {"a": 4.596, "c": 8.448}, "sites": [["Ba", "1a", 0, 0, 0], ["Ag", "1b", 0, 0, 0.5], ["Ag", "1d", 0.5, 0.5, 0.5], ["Ag", "4i", 0, 0.5, 0.2995], ["Si", "2h", 0.5, 0.5, 0.146]], "relaxed_in": "r²SCAN", "starting_structure": "a calculated one from the Alexandria database"}, "ground_state": {"method": "r²SCAN", "program": "our DFT code", "energy_above_hull_meV_per_atom": 47, "magnetic_order": "none"}, "notes_on_the_results": {"notes": ["Within 1.5 eV of the Fermi level the density of states, per eV and atom and averaged over about 0.1 eV, is highest (0.57) at −1.10 eV. It stays above half of that from −2.73 to −0.73 eV, which reaches beyond those 1.5 eV. Within 1.5 eV of the Fermi level it is lowest (0.21) at the upper end of that range.", "The rest of the states lies in shells that aren't named, such as most elements' outer s, or in no orbital, as between the atoms. At the Fermi level it is so large that the named shells are a poor description. Most metals' empty p shells aren't projected on, so their neighbours' counts and shares take in part of that weight."]}, "run_times": {"this_property": ["Our DFT code, r²SCAN single point with density of states, 2 runs (9 atoms, 320 k-points, 1,568-point k-mesh for the density of states): 16 s each on 16 vCPUs (AMD EPYC).", "Of these, the runs added for the analysis of the shells (methods run: r²SCAN) used 4.3 vCPU-minutes.", "Of these, the runs added for the analysis of the Fermi level (methods run: r²SCAN) used 4.3 vCPU-minutes.", "A calculation may also rest on runs that weren't added for it."]}}